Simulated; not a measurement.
{"formula": "Mg2Co2Ge", "space_group": "P4/mbm", "property": "relaxed structure and formation energy", "method": {"name": "r²SCAN", "program": "dft", "known_error": "On magnetic metals in our tests, it missed measured formation enthalpies by 0.08 eV per atom and volumes by 2% on average. Its competing phases and elements may have used any of our builds. Put on one zero, their energies agreed within 0.13 meV per atom in nine of ten, but about one magnetic run in fifty ended in another state."}, "notes": ["A learned potential took the relaxation's first steps, and DFT finished it. No distortion of lower symmetry was looked for, except any that an order of spins or orbitals brings, so the crystal may be unstable against one.", "The hull is built from a list of measured and predicted phases of these elements, in the same method. Most of those were relaxed by a learned potential and then loosely by DFT, which in a few left the potential's cell as it was.", "In our tests the cohesive energies of 22 transition metals missed by 0.4 eV per atom on average, and a compound carries its elements' errors in proportion.", "The states at the Fermi level are averaged over about 0.1 eV.", "The formation energy is relative to hcp Mg, ferromagnetic fcc Co (lower in r²SCAN than its usual form) and diamond Ge.", "Our list of phases has no other structure of this formula, so none was compared.", "r²SCAN puts the magnetic metals Cr, Fe and Co too low in energy beside many of their compounds, so one that has been made can seem unstable, most of all where that element is among its competing phases. In our tests, the formation energies of CoSb, Co₂P, Zr₂Co, HfCo₂, FeGe, FeSi and Cr₃Si lay about 0.1 to 0.2 eV per atom above measured ones, but those of Pt's alloys with Cr or Fe (CrPt₃, FePt, FePt₃ and Fe₃Pt) lay about as far below.", "r²SCAN can give a metal moments that are too large, or that the real one lacks, and can choose the wrong order."], "structure": {"cell": {"a": 5.952, "c": 4.255}, "sites": [["Mg", "4g", 0.1692, 0.6692, 0], ["Co", "4h", 0.3674, 0.8674, 0.5], ["Ge", "2b", 0, 0, 0.5]], "relaxed_in": "r²SCAN", "before_relaxation": {"source": "a calculated one from the Alexandria database", "space_group": "P4/mbm", "cell": {"a": 5.962, "c": 4.228}, "sites": [["Mg", "4g", 0.1687, 0.6687, 0], ["Co", "4h", 0.3637, 0.8637, 0.5], ["Ge", "2b", 0, 0, 0.5]]}}, "values": {"formation_energy_eV_per_atom": -0.043, "energy_above_hull_meV_per_atom": 168, "cohesive_energy_eV_per_atom": 3.39, "band_gap_eV": 0.0, "states_at_fermi_level_per_eV_per_atom": 0.8, "unenhanced_sommerfeld_coefficient_mJ_per_K2_per_mol_of_atoms": 1.88, "density_g_per_cm3": 5.27, "volume_Å3_per_atom": 15.07, "magnetic_order": "antiferromagnetic", "kind_of_order_is_decided_in_this_method": true, "net_moment_μB_per_formula_unit": 0.0, "dimensions_of_bonding": 3, "is_polar": false, "nearest_neighbours_Å": {"Co–Co": 2.23, "Co–Ge": 2.32, "Mg–Co": 2.7}, "neighbours": {"Mg": "6 Co (2 at 2.70 and 4 at 2.79 Å), 5 Mg (1 at 2.85 and 4 at 3.13 Å) and 4 Ge at 3.07 Å", "Co": "1 Co at 2.23 Å, 2 Ge at 2.32 Å and 6 Mg (2 at 2.70 and 4 at 2.79 Å)", "Ge": "4 Co at 2.32 Å and 8 Mg at 3.07 Å [distorted cuboctahedron]"}, "lowest_mixture_of_other_formulas": [{"formula": "Mg2Ge", "space_group": "Fm-3m", "share_of_atoms": 0.6, "formation_energy_eV_per_atom": -0.351, "structure_is_from": "the Materials Project"}, {"formula": "Co", "share_of_atoms": 0.4}], "energy_above_that_mixture_meV_per_atom": 168}, "notes_on_the_results": {"notes": ["The relaxed crystal is itself among the listed phases, one from Alexandria."]}, "run_times": {"relaxation_and_ground_state": ["The learned potential PET-OMat, first guess at the structure, which DFT may not use (10 atoms): 11 s on 4 vCPUs (AMD EPYC).", "r²SCAN single point, 10 runs (10 atoms): from 10 s (300 k-points, light settings) to 40 s (300 k-points, spin-polarised, light settings) on 4 vCPUs (AMD EPYC), summing to 3.8 min.", "r²SCAN single point, 8 runs (20 atoms, spin-polarised): from 11 s (150 k-points, light settings) to 22 s (192 k-points, light settings) on 16 vCPUs (AMD EPYC), summing to 2.0 min.", "r²SCAN relaxation, 6 runs (spin-polarised): from 12 s (10 atoms, 250 k-points, 5 steps) to 20 s (20 atoms, 150 k-points, 5 steps) on 16 vCPUs (AMD EPYC), summing to 91 s.", "r²SCAN single point (10 atoms, 300 k-points, spin-polarised, light settings): 4.4 min on 4 vCPUs (AMD EPYC).", "r²SCAN single point with band energies (20 atoms, 294 k-points, bands at 97 k-points, spin-polarised): 53 s on 16 vCPUs (AMD EPYC).", "Together these used 1.7 vCPU-hours."]}}